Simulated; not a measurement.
{"formula": "CdGeAs2", "space_group": "I-42d", "property": "cell", "units": {"volume": "Å³ per atom", "a": "Å", "c": "Å"}, "notes": ["A calculated cell leaves out zero-point and thermal expansion, unless its method names them.", "The starting structure is a calculated one from the Materials Project, with 8 atoms in the primitive cell.", "A method without structure_from relaxed the crystal itself. Its time sums all of its runs on this crystal, with any search of magnetic orders. A method with structure_from starts from that ground state, whose runs its time leaves out, and so does one with relaxed_again_from, which then relaxes the crystal by its own method. Runs on elements and free atoms, which many crystals share, are mostly left out too. Machines differ, so like runs' times can differ severalfold. K-points are counted before symmetry."], "calculated": {"the local density approximation": [{"method": "LDA", "program": "our DFT code", "values": {"volume": 24.22, "a": 5.876, "c": 11.224}, "vCPU_hours": 0.27, "longest_run": "Our DFT code, LDA relaxation (8 atoms, 5×5×5 k-mesh, 4 steps): 39 s on 4 vCPUs (Intel Xeon)"}], "GGAs": [{"method": "AM05", "program": "VASP 6.6.1", "values": {"volume": 25.12, "a": 5.959, "c": 11.322}}, {"method": "BLYP", "program": "our DFT code", "values": {"volume": 28.02, "a": 6.171, "c": 11.775}, "vCPU_hours": 0.26, "longest_run": "Our DFT code, BLYP relaxation (8 atoms, 5×5×5 k-mesh, 6 steps): 49 s on 4 vCPUs (AMD EPYC)"}, {"method": "PBE", "program": "VASP 6.6.1", "values": {"volume": 26.32, "a": 6.055, "c": 11.483}}, {"method": "PBE", "program": "our DFT code", "values": {"volume": 26.26, "a": 6.05, "c": 11.48}, "vCPU_hours": 0.23, "longest_run": "Our DFT code, PBE relaxation (8 atoms, 5×5×5 k-mesh, 5 steps): 34 s on 4 vCPUs (AMD EPYC)"}, {"method": "PBEsol", "program": "our DFT code", "values": {"volume": 24.97, "a": 5.945, "c": 11.302}, "vCPU_hours": 0.24, "longest_run": "Our DFT code, PBEsol relaxation (8 atoms, 5×5×5 k-mesh, 4 steps): 29 s on 4 vCPUs (AMD EPYC)"}, {"method": "PBEsol", "program": "VASP 6.6.1", "values": {"volume": 24.98, "a": 5.95, "c": 11.293}}, {"method": "revPBE", "program": "our DFT code", "values": {"volume": 26.91, "a": 6.103, "c": 11.56}, "vCPU_hours": 0.24, "longest_run": "Our DFT code, revPBE relaxation (8 atoms, 5×5×5 k-mesh, 5 steps): 39 s on 4 vCPUs (AMD EPYC)"}, {"method": "RPBE", "program": "our DFT code", "values": {"volume": 27.17, "a": 6.124, "c": 11.593}, "vCPU_hours": 0.22, "longest_run": "Our DFT code, RPBE relaxation (8 atoms, 5×5×5 k-mesh, 5 steps): 36 s on 4 vCPUs (AMD EPYC)"}, {"method": "PBEsol, at 300 K with vibrations, on the crystal relaxed again in that", "program": "Our DFT code; the learned potential PET-OMAD; the learned potential PET-MAD; the learned potential PET-OMat", "relaxed_again_from": "r²SCAN+rVV10", "calculation": "quasi-harmonic phonons", "notes": ["Learned potentials only chose its wavevectors and screened its stability."], "values": {"volume": 25.14}, "details": {"volume": "and 24.97 without them"}, "vCPU_hours": 24, "longest_run": "Our DFT code, PBEsol single point (32 atoms, 50 k-points): 1.9 min on 16 vCPUs (Intel Xeon)"}], "GGAs with dispersion forces": [{"method": "BEEF-vdW", "program": "VASP 6.6.1", "values": {"volume": 26.9, "a": 6.107, "c": 11.54}}, {"method": "optB86b-vdW", "program": "VASP 6.6.1", "values": {"volume": 25.54, "a": 6, "c": 11.35}}, {"method": "optB88-vdW", "program": "VASP 6.6.1", "values": {"volume": 26.05, "a": 6.038, "c": 11.433}}, {"method": "PBE+D3", "program": "our DFT code", "values": {"volume": 25.21, "a": 5.976, "c": 11.296}, "vCPU_hours": 0.2, "longest_run": "Our DFT code, PBE+D3 relaxation (8 atoms, 5×5×5 k-mesh, 4 steps): 27 s on 4 vCPUs (AMD EPYC)"}, {"method": "rev-vdW-DF2", "program": "VASP 6.6.1", "values": {"volume": 25.72, "a": 6.013, "c": 11.385}}, {"method": "revPBE+D3", "program": "our DFT code", "values": {"volume": 24.8, "a": 5.952, "c": 11.2}, "vCPU_hours": 0.2, "longest_run": "Our DFT code, revPBE+D3 relaxation (8 atoms, 5×5×5 k-mesh, 4 steps): 25 s on 4 vCPUs (AMD EPYC)"}, {"method": "rVV10", "program": "VASP 6.6.1", "values": {"volume": 26.78, "a": 6.093, "c": 11.543}}, {"method": "vdW-DF-cx", "program": "VASP 6.6.1", "values": {"volume": 25.13, "a": 5.969, "c": 11.285}}, {"method": "vdW-DF2", "program": "VASP 6.6.1", "values": {"volume": 28.94, "a": 6.249, "c": 11.859}}, {"method": "vdW-DF3-opt2", "program": "VASP 6.6.1", "values": {"volume": 25.6, "a": 6.002, "c": 11.37}}], "meta-GGAs": [{"method": "LAK", "program": "VASP 6.6.1", "values": {"volume": 26.77, "a": 6.095, "c": 11.526}}, {"method": "MS2", "program": "VASP 6.6.1", "values": {"volume": 24.75, "a": 5.937, "c": 11.236}}, {"method": "OFR2", "program": "VASP 6.6.1", "values": {"volume": 24.79, "a": 5.937, "c": 11.251}}, {"method": "revTPSS", "program": "VASP 6.6.1", "values": {"volume": 25.32, "a": 5.99, "c": 11.289}}, {"method": "r²SCAN", "program": "our DFT code", "values": {"volume": 25.26, "a": 5.982, "c": 11.297}, "vCPU_hours": 0.23, "longest_run": "Our DFT code, r²SCAN relaxation (8 atoms, 200 k-points, 4 steps): 80 s on 4 vCPUs (Intel Xeon)"}, {"method": "r²SCAN", "program": "VASP 6.6.1", "values": {"volume": 25.27, "a": 5.98, "c": 11.31}}, {"method": "r²SCAN", "program": "ABINIT 10.8.3", "values": {"volume": 25.31, "a": 5.984, "c": 11.313}}, {"method": "r²SCAN+D3", "program": "our DFT code", "values": {"volume": 24.85, "a": 5.951, "c": 11.228}, "vCPU_hours": 0.19, "longest_run": "Our DFT code, r²SCAN+D3 relaxation (8 atoms, 200 k-points, 5 steps): 59 s on 4 vCPUs (AMD EPYC)"}, {"method": "r²SCAN+D4", "program": "our DFT code", "values": {"volume": 24.97, "a": 5.959, "c": 11.252}, "vCPU_hours": 0.21, "longest_run": "Our DFT code, r²SCAN+D4 relaxation (8 atoms, 200 k-points, 4 steps): 49 s on 4 vCPUs (AMD EPYC)"}, {"method": "r²SCAN+rVV10", "program": "our DFT code", "values": {"volume": 24.93, "a": 5.956, "c": 11.243}, "vCPU_hours": 0.42, "longest_run": "Our DFT code, r²SCAN+rVV10 relaxation (8 atoms, 200 k-points, 4 steps): 53 s on 16 vCPUs (Intel Xeon)"}, {"method": "r²SCAN-L", "program": "VASP 6.6.1", "values": {"volume": 25.73, "a": 6.023, "c": 11.349}}, {"method": "SCAN", "program": "VASP 6.6.1", "values": {"volume": 25.14, "a": 5.966, "c": 11.304}}, {"method": "r²SCAN+rVV10, at 300 K with vibrations", "program": "Our DFT code; the learned potential PET-OMAD; the learned potential PET-MAD; the learned potential PET-OMat", "structure_from": "r²SCAN+rVV10", "calculation": "quasi-harmonic phonons", "notes": ["Learned potentials only chose its wavevectors and screened its stability."], "values": {"volume": 25.1}, "details": {"volume": "and 24.93 without them"}, "vCPU_hours": 88, "longest_run": "Our DFT code, r²SCAN+rVV10 single point (32 atoms, 48 k-points): 5.9 min on 16 vCPUs (AMD EPYC)"}], "hybrid functionals": [{"method": "B3LYP", "program": "our DFT code", "values": {"volume": 26.63, "a": 6.076, "c": 11.541}, "vCPU_hours": 2.2, "longest_run": "Our DFT code, B3LYP relaxation (8 atoms, 75 k-points, 5 steps): 2.8 min on 16 vCPUs (AMD EPYC)"}, {"method": "HSE06", "program": "our DFT code", "values": {"volume": 25.32, "a": 5.984, "c": 11.311}, "vCPU_hours": 1.1, "longest_run": "Our DFT code, HSE06 relaxation (8 atoms, 75 k-points, 4 steps): 2.2 min on 16 vCPUs (AMD EPYC)"}, {"method": "HSE06", "program": "VASP 6.6.1", "values": {"volume": 25.42, "a": 6.017, "c": 11.233}}, {"method": "HSE06+D3", "program": "our DFT code", "values": {"volume": 24.25, "a": 5.902, "c": 11.139}, "vCPU_hours": 1.1, "longest_run": "Our DFT code, HSE06+D3 relaxation (8 atoms, 75 k-points, 4 steps): 1.7 min on 16 vCPUs (AMD EPYC)"}, {"method": "HSEsol", "program": "our DFT code", "values": {"volume": 24.53, "a": 5.914, "c": 11.223}, "vCPU_hours": 1.3, "longest_run": "Our DFT code, HSEsol relaxation (8 atoms, 75 k-points, 4 steps): 2.9 min on 16 vCPUs (AMD EPYC)"}, {"method": "PBE0", "program": "our DFT code", "values": {"volume": 25.25, "a": 5.978, "c": 11.306}, "vCPU_hours": 0.97, "longest_run": "Our DFT code, PBE0 relaxation (8 atoms, 75 k-points, 3 steps): 1.9 min on 16 vCPUs (AMD EPYC)"}, {"method": "r²SCAN0", "program": "our DFT code", "values": {"volume": 24.79, "a": 5.947, "c": 11.215}, "vCPU_hours": 1.4, "longest_run": "Our DFT code, r²SCAN0 relaxation (8 atoms, 75 k-points, 4 steps): 4.0 min on 16 vCPUs (Intel Xeon)"}, {"method": "r²SCANh", "program": "our DFT code", "values": {"volume": 25.05, "a": 5.966, "c": 11.26}, "vCPU_hours": 0.94, "longest_run": "Our DFT code, r²SCANh relaxation (8 atoms, 75 k-points, 4 steps): 1.7 min on 16 vCPUs (AMD EPYC)"}], "quantum Monte Carlo and coupled clusters": [{"method": "AFQMC", "program": "Our DFT code; VASP 6.6.1", "structure_from": "r²SCAN+rVV10", "calculation": "AFQMC on the volume", "qualified_as": {"volume": "in a supercell of 8 atoms, carried to the infinite crystal by the RPA"}, "uncertainty_of_the_calculation": {"volume": 0.27}, "notes": ["Our DFT code calculated the energy by auxiliary-field quantum Monte Carlo (AFQMC) at 22.56, 24.93 and 27.55 Å³ per atom, in a supercell of 8 atoms at one k-point, with a basis made from PBEsol's orbitals. VASP carried it to the infinite crystal by the random-phase approximation (RPA) on Hartree–Fock orbitals. The cell's shape changes as it does under a slight pressure in r²SCAN+rVV10. At each volume, r²SCAN+rVV10 relaxed the atoms.", "Correlation in the outer cores of Al and As is left out here, and in tests with the RPA that omission enlarged three compounds' volumes by 0.7 to 2.5%."], "values": {"volume": 24.87}}]}}